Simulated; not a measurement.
{"formula": "Ni5Si3", "space_group": "C2/c", "property": "relaxed structure and formation energy", "method": {"name": "r²SCAN", "program": "dft", "known_error": "On alloys and other crystals with few anions or none in our tests, it missed measured formation enthalpies by 0.05 eV per atom and volumes by 1.5% on average. Its competing phases and elements may have used one too. Put on one zero, their energies agreed within 0.13 meV per atom in nine of ten, but about one magnetic run in fifty ended in another state."}, "notes": ["A learned potential took the relaxation's first steps, and DFT finished it. No distortion of lower symmetry was looked for, except any that an order of spins or orbitals brings, so the crystal may be unstable against one.", "The hull is built from a list of measured and predicted phases of these elements, in the same method. Most of those were relaxed by a learned potential and then loosely by DFT, which in a few left the potential's cell as it was.", "In our tests the cohesive energies of 22 transition metals missed by 0.4 eV per atom on average, and a compound carries its elements' errors in proportion.", "The states at the Fermi level are averaged over about 0.1 eV.", "A label such as Ni1 counts that element's sites, in the structure's order.", "The formation energy is relative to ferromagnetic fcc Ni and diamond Si."], "caution": "Some of these results are doubtful; see the notes after them.", "structure": {"cell": {"a": 10.45, "b": 6.497, "c": 6.119, "beta": 120.62}, "sites": [["Ni", "4c", 0.25, 0.25, 0], ["Ni", "8f", 0.069, 0.2493, 0.1374], ["Ni", "8f", 0.1806, 0.4088, 0.5816], ["Si", "4e", 0, 0.5968, 0.25], ["Si", "8f", 0.1464, 0.0631, 0.5546]], "relaxed_in": "r²SCAN", "before_relaxation": {"source": "a guess, made by putting other elements into another crystal's structure, and relaxing or resizing it with learned potentials", "space_group": "C2/c", "cell": {"a": 10.472, "b": 6.499, "c": 6.124, "beta": 121.2}, "sites": [["Ni", "4c", 0.25, 0.25, 0], ["Ni", "8f", 0.0727, 0.2431, 0.1451], ["Ni", "8f", 0.1746, 0.4126, 0.5839], ["Si", "4e", 0, 0.6032, 0.25], ["Si", "8f", 0.149, 0.0652, 0.5507]]}}, "values": {"formation_energy_eV_per_atom": -0.488, "energy_above_hull_meV_per_atom": 27, "cohesive_energy_eV_per_atom": 5.15, "band_gap_eV": 0.0, "states_at_fermi_level_per_eV_per_atom": 0.49, "unenhanced_sommerfeld_coefficient_mJ_per_K2_per_mol_of_atoms": 1.14, "density_g_per_cm3": 7.02, "volume_Å3_per_atom": 11.17, "magnetic_order": "none", "dimensions_of_bonding": 3, "is_polar": false, "nearest_neighbours_Å": {"Ni–Si": 2.26}, "neighbours": {"Ni1": "6 Si (2 at 2.41, 2 at 2.47 and 2 at 2.66 Å) and 6 Ni (2 at 2.43, 2 at 2.46 and 2 at 2.50 Å)", "Ni2": "5 Si at 2.28 to 2.57 Å and 6 Ni at 2.43 to 2.61 Å", "Ni3": "5 Si at 2.26 to 2.57 Å and 6 Ni at 2.46 to 2.61 Å", "Si1": "10 Ni at 2.30 to 2.57 Å", "Si2": "8 Ni at 2.26 to 2.66 Å"}, "shortest_distances_of_other_pairs_Å": {"Si–Si": 2.9}, "lowest_mixture_of_other_formulas": [{"formula": "Ni2Si", "space_group": "Pnma", "share_of_atoms": 0.75, "formation_energy_eV_per_atom": -0.529, "structure_is_from": "the Materials Project"}, {"formula": "NiSi", "space_group": "Pnma", "share_of_atoms": 0.25, "formation_energy_eV_per_atom": -0.475, "structure_is_from": "the Materials Project"}], "energy_above_that_mixture_meV_per_atom": 27}, "notes_on_the_results": {"notes": ["Learned potentials relaxed some other structures of this formula and put them higher, and DFT didn't calculate them, so one may still be lower. The nearest is in space group P6_3/mcm, and is estimated to lie about 25 meV per atom higher.", "The relaxed crystal is itself among the listed phases, one built by analogy with a form of Ni₅Ge₃.", "No lower state came from starting with parallel or opposed spins."]}, "run_times": {"relaxation_and_ground_state": ["The learned potential PET-OMat, first guess at the structure, which DFT may not use (16 atoms): 7 s on 4 vCPUs (AMD EPYC).", "r²SCAN single point, 2 runs (16 atoms): 13 s (180 k-points, light settings) and 19 s (48 k-points, spin-polarised) on 4 vCPUs (AMD EPYC).", "r²SCAN single point, 10 runs: from 12 s to 34 s (both of those: 16 atoms, 180 k-points, spin-polarised, light settings) on 16 vCPUs (AMD EPYC), summing to 3.3 min.", "r²SCAN relaxation, 2 runs (16 atoms): 18 s (6×6×6 k-mesh, 7 steps) and 25 s (8×8×8 k-mesh, 4 steps) on 16 vCPUs (AMD EPYC).", "r²SCAN single point with band energies (16 atoms, 252 k-points, bands at 326 k-points): 28 s on 16 vCPUs (AMD EPYC).", "Together these used 74 vCPU-minutes."]}}